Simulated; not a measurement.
{"formula": "CrNi6Pd", "space_group": "P4/mmm", "property": "magnetic ground state among collinear orders", "method": {"name": "r²SCAN", "program": "dft", "known_error": "On metals of V to Ni other than oxides and halides in our tests, it told rightly whether a magnet has a net moment or is an antiferromagnet in 82 of 96, made strong magnets' net moments 14% too large on average, and gave moments to 13 of 22 that have no magnetic order. Its competing phases and elements may have used any of our builds. Put on one zero, their energies agreed within 0.13 meV per atom in nine of ten, but about one magnetic run in fifty ended in another state."}, "notes": ["The moments are spins alone, and a site's is that within a sphere whose radius is about 0.4 of its atom's shortest bond.", "A label such as Ni1 counts that element's sites, in the structure's order.", "Moments that are too large can reverse the polarisation's sign, as they do in iron.", "r²SCAN puts the magnetic metals Cr, Fe and Co too low in energy beside many of their compounds, so one that has been made can seem unstable, most of all where that element is among its competing phases.", "In our tests r²SCAN made most magnetic metals' net moments too large, a few by over half. A weak moment can be several times too large, and even a large one may not be real."], "caution": "Some of these results are doubtful; see the notes after them.", "structure": {"cell": {"a": 3.569, "c": 7.161}, "sites": [["Cr", "1a", 0, 0, 0], ["Ni", "1c", 0.5, 0.5, 0], ["Ni", "1d", 0.5, 0.5, 0.5], ["Ni", "4i", 0, 0.5, 0.2434], ["Pd", "1b", 0, 0, 0.5]], "relaxed_in": "r²SCAN", "starting_structure": "a calculated one from the Alexandria database"}, "values": {"magnetic_order": "ferrimagnetic", "kind_of_order_is_decided_in_this_method": true, "net_moment_μB_per_formula_unit": 3.34, "magnetisation_T": 0.43, "site_moments_μB": {"Cr": [2.57, -2.69], "Ni1": 0.48, "Ni2": 0.8, "Ni3": 0.56, "Pd": 0.24}, "spin_polarisation_at_fermi_level_percent": -49, "list_of_orders": [{"order": "the ground state's order (spins opposed in all of the Cr–Cr pairs at 3.56 Å, none at 7.12 Å and all at 7.16 Å)", "energy_meV_per_magnetic_atom": -11.3}, {"order": "spins opposed in all of the Cr–Cr pairs at 3.56 Å, none at 7.12 Å and half at 7.16 Å", "energy_meV_per_magnetic_atom": -10.6}, {"order": "spins opposed in all of the Cr–Cr pairs at 3.56 Å, none at 7.12 Å and none at 7.16 Å", "energy_meV_per_magnetic_atom": -9.5}, {"order": "parallel spins", "energy_meV_per_magnetic_atom": 0}]}, "ground_state": {"method": "r²SCAN", "program": "dft", "energy_above_hull_meV_per_atom": 84}, "notes_on_the_results": {"notes": ["By their coarse meshes of k-points, the list's energies can be several meV off.", "The polarisation is averaged over about 0.1 eV, and is negative since it favours the minority spin.", "Spins are opposed in half of the Cr–Ni3 pairs at 2.49 Å and in none of the Ni3–Ni3 pairs at 2.52 Å.", "This is the lowest state found from nine collinear starts. The list's distances and energies, per magnetic atom, are from rougher runs with fewer k-points, on the structure relaxed from parallel spins. With the two compared states relaxed and with the full k-points, this state lies 12.8 meV per magnetic atom below parallel spins. The list leaves out further states, from +1.9 up. The atoms that count as magnetic here are all of the Cr and 5/6 of the Ni.", "In its magnetic order, a distortion shifts atoms by up to 0.03 Å, which is averaged out in the structure that is given."]}}